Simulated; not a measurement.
{"formula": "YPd2Al5", "space_group": "Immm", "property": "electric field gradients and quadrupole couplings", "method": {"name": "r²SCAN", "program": "our DFT code", "known_error": "In our tests on 74 crystals, 83 quadrupole couplings of various elements lay typically 10% from the measured ones, and within 25% four times in five, though small ones can be far off."}, "notes": ["The gradients are for atoms at rest. Vzz is the tensor's principal value of largest size. A coupling is the size of eQVzz/h, for the isotope's tabulated quadrupole moment Q (Stone, IAEA, INDC(NDS)-0833, 2021). A site's number counts its element's sites in the structure's order.", "The gradient at Pd is what is left of large parts that cancel. In our repeats of gradients over 0.3 × 10²¹ V/m² that passed our other checks, our DFT code's and VASP's sizes differed by over a quarter at 3 of 36 sites of Pd and 12 of 55 of Pt."], "caution": "Some of these results are doubtful; see the notes after them.", "structure": {"cell": {"a": 3.995, "b": 7.294, "c": 9.734}, "sites": [["Y", "2a", 0, 0, 0], ["Pd", "4j", 0.5, 0, 0.2508], ["Al", "2d", 0.5, 0, 0.5], ["Al", "8l", 0, 0.1886, 0.3517]], "relaxed_in": "r²SCAN", "starting_structure": "a calculated one from the Alexandria database"}, "values": {"sites": {"Y": {"Vzz_1e21_V_per_m2": 8.11, "asymmetry": 0.01}, "Pd": {"Vzz_1e21_V_per_m2": 2.02, "asymmetry": 0.97, "isotope": "105Pd", "quadrupole_coupling_size_MHz": 32.3, "highest_NQR_line_MHz": 8.59}, "Al1": {"Vzz_1e21_V_per_m2": -3.37, "asymmetry": 0.3, "Vzz_axis": "along c (towards a neighbouring Pd)", "isotope": "27Al", "quadrupole_coupling_size_MHz": 11.9, "highest_NQR_line_MHz": 3.52}, "Al2": {"Vzz_1e21_V_per_m2": -1.64, "asymmetry": 0.53, "Vzz_axis": "along b (towards a neighbouring Al)", "isotope": "27Al", "quadrupole_coupling_size_MHz": 5.82, "highest_NQR_line_MHz": 1.66}}}, "ground_state": {"method": "r²SCAN", "program": "our DFT code", "energy_above_hull_meV_per_atom": 58, "magnetic_order": "none"}, "notes_on_the_results": {"notes": ["By Löwdin's projections, Al1's p orbital along the axis of Vzz holds 0.86 electrons, and the two across it 0.70 each on average; Al2's p orbital along the axis of Vzz holds 0.81 electrons, and the two across it 0.73 each on average. These counts move charge from anions to cations, so they compare only between sites with like neighbours, and to about 0.03 electron. In our tests an imbalance of under 0.2 electron followed the gradient poorly.", "At Y and Pd, a coarser mesh of k-points may change the gradient by up to a quarter, or by 0.04 × 10²¹ V/m² where it is small.", "Where the asymmetry is near 1, Vzz's sign and axis say little."]}, "run_times": {"this_property": ["Our DFT code, r²SCAN single point with electric field gradients, 2 runs (8 atoms): 7 s (1,536 k-points) and 14 s (3,600 k-points) on 16 vCPUs (AMD EPYC).", "Our DFT code, r²SCAN single point (8 atoms, 640 k-points): 19 s on 4 vCPUs (AMD EPYC).", "Together these used 6.9 vCPU-minutes."]}}